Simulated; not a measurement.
{"formula": "KLi2AsSe4", "space_group": "I-42m", "property": "point defect", "of": {"defect": "Mg on Li's site"}, "method": {"name": "DD-RSH-CAM supercell at one k-point, with the atoms held where r²SCAN+rVV10 left them after a search in PBEsol, and corrected for its size", "program": "VASP 6.6.1, with our DFT code for the band gap and the permittivities, and pydefect 0.10.1 for the correction", "known_error": "Seventeen donors' levels were 0.19 eV from measured ones on average, but the six deeper than 0.1 eV were 0.4 off and the worst 1.7."}, "notes": ["Charges from +1 to −1 were calculated, in a supercell of 48 atoms whose images lie 10.9 Å apart. There, at one mean-value k-point, away from Γ, VASP relaxed ten defect structures with PBEsol, and then, with r²SCAN+rVV10, the best at each charge that the defect held. A relaxation stops, often at its first step in the second functional, once it is predicted to gain under 4 meV more in the first or 8 meV in the second, and that gain is counted. One that runs out of steps may have up to 50 meV left. The size correction (after Kumagai and Oba) uses a static permittivity of 7.4 to 8.5 by axis.", "The remaining notes are on the crystal's structure and ground state.", "The gap in r²SCAN+rVV10 is typically 20 to 30% too narrow, by our tests."], "caution": "Some of these results are doubtful; see the notes after them.", "structure": {"cell": {"a": 6.912, "c": 8.443}, "sites": [["K", "2a", 0, 0, 0], ["Li", "4d", 0, 0.5, 0.25], ["As", "2b", 0, 0, 0.5], ["Se", "8i", 0.1954, 0.1954, 0.343]], "relaxed_in": "r²SCAN+rVV10", "starting_structure": "a calculated one from the Alexandria database"}, "values": {"stable_charges": null, "transition_levels": null}, "ground_state": {"method": "r²SCAN+rVV10", "program": "our DFT code", "energy_above_hull_meV_per_atom": 0, "magnetic_order": "none"}, "notes_on_the_results": {"notes": ["VASP then ran DD-RSH-CAM on two of the defect's structures and on the perfect cell, with the atoms held. Those are the states that were stable in r²SCAN or might become so, and the hybrid hasn't tested any other charge. The valence-band top is the perfect cell's highest level, moved by r²SCAN's step from its k-point to the true top, and the gap of 2.5 eV is DD-RSH-CAM's by our DFT code. DD-RSH-CAM's share of exact exchange falls from 100% at short range to 20% at long range, which is the inverse of the crystal's electronic permittivity, and is half way between at 0.4 Å.", "Its levels in DD-RSH-CAM aren't settled, since at a charge of 0 a carrier has a wide orbital, which in so small a cell gains up to 0.3 eV too much by exchange with itself.", "Counting from the valence-band top, the study from r²SCAN+rVV10's energies, in HSE06's gap of 1.8 eV, has (+1/0) not settled.", "These further numbers aren't settled. By DD-RSH-CAM's own states, at +1 and 0, (+1/0) lies 0.02 eV below the conduction-band bottom. The energy of an electron in a wide orbital depends on the cell. At its one k-point, the perfect crystal's lowest empty level lies 0.50 eV above the conduction-band bottom, and the electron gains up to 0.34 eV by exchange with itself."]}, "run_times": {"this_property": ["Our DFT code, r²SCAN DFPT permittivity and Born charges with their ground state (8 atoms, 5×5×5 k-mesh, further k-points of its own for the field's response): 9 s on 16 vCPUs (AMD EPYC).", "Our DFT code, RPA@r²SCAN dielectric matrix at one q-point with its ground state (8 atoms, 4 k-points, 841 empty bands, 150 eV screening cutoff): 22 s on 16 vCPUs (Intel Xeon).", "Our DFT code, DD-RSH-CAM single point (8 atoms, 5×5×5 k-mesh): 31 s on 16 vCPUs (AMD EPYC).", "Our DFT code, DD-RSH-CAM's screened stand-in single point with band energies (8 atoms, 5×5×5 k-mesh, bands at 1 k-point): 34 s on 16 vCPUs (AMD EPYC).", "Our DFT code, r²SCAN single point, 2 runs (8 atoms): 10 s (75 k-points) and 16 s (192 k-points) on 4 vCPUs (Intel Xeon).", "Our DFT code, r²SCAN single point with band energies, 3 runs (8 atoms): from 10 s (75 k-points, bands at 10 k-points) to 20 s (75 k-points, bands at 59 k-points) on 4 vCPUs (Intel Xeon), summing to 47 s.", "Our DFT code, HSE06 single point with band energies (8 atoms, 5×5×5 k-mesh, bands at 1 k-point): 72 s on 16 vCPUs (Intel Xeon).", "Our DFT code, r²SCAN DFPT Γ-point phonons, permittivity and Born charges with their ground state (8 atoms, 5×5×5 k-mesh, further k-points of its own for the field's response): 17 s on 16 vCPUs (AMD EPYC).", "pydefect, finite-size charge corrections, 13 runs: 2 to 3 s each on 4 vCPUs, summing to 27 s.", "Its runs, timed or not, include those on the perfect crystal, and the semilocal search for the defect's structures."]}}